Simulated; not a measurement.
{"formula": "InTa3O9", "space_group": "P2_1/m", "property": "Seebeck coefficient against doping and temperature", "of": {"carriers": "holes"}, "method": {"name": "Boltzmann equation at a constant relaxation time, on HSE06's bands with spin–orbit coupling, as our own script fitted them to its levels and r²SCAN's", "program": "The DFT code and BoltzTraP2 26.3.1", "known_error": "In our only tests with gaps over 1 eV in r²SCAN, on three oxides and TiCoSb, whose gaps reach 2.2 eV, it fell short of all 14 measured coefficients, typically by a third. Our checks add no k-points between the lines that a note describes, so a value can occasionally be off by several times what they show, above all where many bands cross near an edge, as in a supercell."}, "notes": ["Each mass is that of one parabolic band with as many holes and the same conductivity or Seebeck coefficient.", "The values without an axis are for grains of all orientations side by side. In so low a symmetry the axes are the conductivity's principal ones, which are found anew at each doping and temperature.", "While one sign of carrier conducts, the coefficient depends on how the relaxation time changes with energy, and not on its length. The second set of values has scattering in proportion to the density of states, which in doped crystals missed measurements by more, nearly always falling short, and sometimes had the wrong sign.", "Doping only moves the Fermi level in the static crystal's bands, which is crude at 10²¹ per cm³. Phonon drag and polarons are left out, and whether the crystal can be so doped or so heated isn't calculated.", "The remaining notes are on the crystal's structure and ground state.", "In a wide-gap oxide of Ti, V, Nb, Ta, Mo or W, the gap in r²SCAN is typically 0 to 15% below the measured edge of absorption, by our tests."], "caution": "Some of these results are doubtful; see the notes after them.", "structure": {"cell": {"a": 5.126, "b": 7.393, "c": 8.279, "beta": 91.99}, "sites": [["In", "2e", 0.0268, 0.25, 0.4411], ["Ta", "2a", 0, 0, 0], ["Ta", "4f", 0.474, 0.0078, 0.6964], ["O", "2e", 0.1083, 0.25, 0.9766], ["O", "2e", 0.3244, 0.25, 0.6502], ["O", "2e", 0.3955, 0.25, 0.3177], ["O", "4f", 0.15, 0.5691, 0.7854], ["O", "4f", 0.2552, 0.5527, 0.4718], ["O", "4f", 0.3287, 0.5601, 0.1204]], "relaxed_in": "r²SCAN", "starting_structure": "a calculated one from the Materials Project"}, "values": {"net_doping_per_cm3": [1e+18, 1e+19, 1e+20, 1e+21], "seebeck_coefficient_microvolt_per_K": {"300 K": [697, 500, 312, 152], "600 K": [802, 604, 406, 214], "900 K": [845, 647, 449, 252]}, "seebeck_coefficient_with_scattering_by_density_of_states_microvolt_per_K": {"300 K": [560, 362, 173, 40], "600 K": [700, 501, 305, 127], "900 K": [771, 573, 375, 186]}, "seebeck_coefficient_by_axis_microvolt_per_K": {"best conducting": {"300 K": [729, 531, 341, 170], "600 K": [818, 620, 422, 227], "900 K": [855, 657, 458, 261]}, "second": {"300 K": [658, 460, 273, 120], "600 K": [766, 567, 370, 179], "900 K": [812, 614, 416, 219]}, "third": {"300 K": [703, 506, 315, 143], "600 K": [815, 617, 420, 230], "900 K": [873, 675, 477, 283]}}, "conductivity_over_relaxation_time_1e18_per_ohm_m_s": {"300 K": [0.013, 0.13, 1.3, 10], "600 K": [0.0078, 0.078, 0.77, 6.9], "900 K": [0.0055, 0.055, 0.55, 5.2]}, "conductivity_over_relaxation_time_by_axis_1e18_per_ohm_m_s": {"best conducting": {"300 K": [0.021, 0.21, 2.0, 19], "600 K": [0.015, 0.15, 1.5, 14], "900 K": [0.011, 0.11, 1.1, 10]}, "second": {"300 K": [0.017, 0.16, 1.5, 9.9], "600 K": [0.0071, 0.071, 0.7, 5.8], "900 K": [0.0043, 0.043, 0.42, 3.8]}, "third": {"300 K": [0.0025, 0.025, 0.25, 2.0], "600 K": [0.0016, 0.016, 0.15, 1.4], "900 K": [0.0012, 0.012, 0.12, 1.2]}}, "fermi_level_below_the_valence_band_top_eV": {"300 K": [-0.13, -0.07, -0.01, 0.06], "600 K": [-0.35, -0.23, -0.11, 0.01], "900 K": [-0.6, -0.42, -0.24, -0.05]}, "conductivity_mass_in_electron_masses": {"300 K": [2.1, 2.1, 2.2, 2.8], "600 K": [3.6, 3.6, 3.7, 4.1], "900 K": [5.1, 5.1, 5.1, 5.5]}, "seebeck_mass_in_electron_masses": {"300 K": [4.9, 4.9, 5.2, 6.2], "600 K": [5.5, 5.5, 5.5, 5.4], "900 K": [5.1, 5.1, 5.1, 5.0]}, "highest_power_factor_over_relaxation_time_1e10_W_per_m_K2_s": {"300 K": 24, "600 K": 32, "900 K": 33}, "doping_at_that_power_factor_per_cm3": {"300 K": 9e+20, "600 K": 1e+21, "900 K": 1e+21}, "seebeck_coefficient_at_that_power_factor_microvolt_per_K": {"300 K": 158, "600 K": 214, "900 K": 252}, "gap_of_these_bands_eV": 4.49}, "ground_state": {"method": "r²SCAN", "program": "dft", "energy_above_hull_meV_per_atom": 55, "magnetic_order": "none"}, "notes_on_the_results": {"notes": ["The bands are r²SCAN's, corrected by a fit to HSE06's own levels at 38 k-points. Near the edges the fit misses a point that is left out of it by about 4 meV, on average.", "The bands have a gap of 4.49 eV, against a gap of 3.48 eV in r²SCAN with spin–orbit coupling.", "Within 0.3 eV of their top, the valence bands have maxima at Γ (one valley), at a point near k = (0.22, 0.42, −0.17) (4 valleys, 0.05 eV lower), at a point near k = (0.21, 0.5, −0.35) (2 valleys, shared by 2 bands, 0.17 eV lower), at Γ (one valley, 0.22 eV lower) and further off at other points. Here k is in the reciprocal axes of the conventional cell. Valleys with a barrier of under 15 meV between them count as one. Where two bands cross, the interpolation can make the crossing look like a valley.", "The sums count the calculated bands' states within 1.2 eV of the band edges, with BoltzTraP2's limit on the Fermi function's argument (fd._FD_XMAX) set to 60. For the second set, our script finds the mean squared velocity at each energy in bins of 0.005 meV, on up to eight randomly shifted k-meshes.", "BoltzTraP2 interpolated the bands from 974 k-points that symmetry leaves distinct, and misses further points near the edges by about 2 meV. The crystal's lattice planes lie up to 8.3 Å apart, so each k-point near a band edge was put on a line of 12 across the zone, at right angles to those planes. As a check, the sums were repeated with lines of half as many, and with a Fourier series that is smoother from one line to the next, each time with other random shifts. That changes the given tables of Seebeck coefficients and conductivities by 4% or less, with a coefficient's size taken as at least 86 μV/K and at most 500.", "The highest power factor is sought among the dopings of 10¹⁷ to 10²¹ per cm³ that give the coefficient the carriers' own sign, and leave the Fermi level within 0.5 eV of the gap. At 600 and 900 K it is still rising at one of those limits.", "The remaining notes are on the crystal's structure and ground state.", "Learned potentials relaxed some other structures of this formula and put them higher, and DFT didn't calculate them, so one may still be lower."]}, "run_times": {"this_property": ["r²SCAN+SOC single point with band energies, 9 runs (26 atoms, 36 k-points): from 14 s (bands at 8 k-points) to 51 s (bands at 69 k-points) on 16 vCPUs (AMD EPYC), summing to 5.5 min.", "Gaussian-process model of a hybrid's correction to the bands, 3 runs: 2 to 3 s each on 4 vCPUs (AMD EPYC), summing to 7 s.", "HSE06+SOC single point with band energies, 5 runs (26 atoms, 18 k-points, bands at 6 k-points, light settings): 85 to 96 s each on 32 vCPUs (AMD EPYC), summing to 7.5 min.", "r²SCAN+SOC single point with band energies, 10 runs (26 atoms, 36 k-points): from 54 s to 5.2 min (both of those: bands at 66 k-points) on 16 vCPUs (Intel Xeon), summing to 18 min.", "BoltzTraP2, band interpolation and Boltzmann transport, 3 runs (26 atoms, 22 bands): from 34 s (974 irreducible k-points) to 41 s (623 irreducible k-points) on 4 vCPUs (Intel Xeon), summing to 1.9 min.", "BoltzTraP2, band interpolation and search for valleys (26 atoms, 22 bands, 314 irreducible k-points): 4 s on 4 vCPUs (Intel Xeon).", "Together these used 10 vCPU-hours."]}}